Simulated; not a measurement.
{"material": "A free film of monoclinic (P2₁/c) HfO2 with (-101) faces, 10 layers of cations thick, at its crystal's own lattice, bare", "series": ["A free film of monoclinic (P2₁/c) HfO2 with (-101) faces, at its crystal's own lattice, bare. What changes is the thickness.", "A free film of HfO2 with faces that come from the fluorite cube's {110}, 10 layers of cations thick, at its crystal's own lattice, bare. What changes is the phase and its face.", "A free film of a compound in the phase monoclinic (P2₁/c) with (-101) faces, 10 layers of cations thick, at its crystal's own lattice, bare. What changes is the compound."], "method": "Plane-wave PAW DFT in VASP 6.6.1, with static nuclei and a 600 eV cutoff, on a neutral periodic film of Hf20O40 with 14 Å of vacuum and a dipole correction. It was cut from the crystal's r²SCAN+rVV10 structure (indexed on a cell of 5.087, 5.183 and 5.249 Å at 90.0°, 99.3° and 90.0°), with a face of 5.183 × 6.693 Å at 90.0°. Energies are on a 2×1 k-mesh that is shifted off Γ. Levels are on a 2×2 one with Γ, which can miss a band's edge, and so are HSE06's energies, as differences from r²SCAN+rVV10's. One-shot HSE06 is HSE06's energy and levels on r²SCAN+rVV10's orbitals, without self-consistency. There is no vibrational energy, substrate or electrode. The learned potential PET-MAD, with an electrostatic term of ours, relaxed 390 arrangements of a face on 2 cuts of the crystal, with the inside held, and then 24 whole films. It also relaxed 6 starts made from the forms that like films take at another thickness or strain, in a smaller cell or in a like compound. With steps from PET-MAD, r²SCAN+rVV10 relaxed 1 structure. No larger cell was searched, and no other phase unless this film or a like one fell into it. Every atom was free, with no symmetry. The other functionals' values are single points on that structure and on its crystal's. By our own marks, a film keeps its phase if at most a twentieth of its middle layers' bonds break, as few are new, and as vectors they lie within 0.42 Å of the crystal's on average. A bond that moves by over 1.2 Å counts as broken.", "known_errors": ["r²SCAN+rVV10's bare surface energies, as means over Wulff shapes, against 17 measured on oxides, nearly all by calorimetry on powders: 28% off on average (our mark is 25%), and 7 are too large in size; the changes between them are 79% off (mark 50%), and 37 of 49 go the right way. This missed our marks. The measurements disagree too: monoclinic ZrO2 has 3.45 J/m² by its heat of solution (Radha et al., 2009), and 1.93 by that of adsorbing water (Drazin and Castro, 2015).", "r²SCAN+rVV10's shifts of the outer atoms, against 18 from diffraction on TiO2, Al2O3, MgO and ZnO: 64% off on average (our mark is 40%), and 12 are too large in size; 16 of 18 have the right sign. This missed our marks.", "The crystals' ionisation energies in HSE06, one-shot or self-consistent, against 9 from photoemission on oxides and GaN: 7% off on average (our mark is 10%), and 3 are too large in size; the changes between them are 71% off (mark 50%), and 24 of 27 go the right way. This missed our marks.", "A search with twice the effort, from another seed, found a lower form, by over 0.02 J/m², in 0 of 40 bare films that keep their phase. The largest gain was 0.00 J/m², or 0% of their mean surface energy.", "The records give the forms so found, but a film with no such start may have missed as much.", "In PBEsol, Quantum ESPRESSO's energies for each area differ from VASP's by 1.1% on average, in 82 of our bare films.", "On average over the 348 of our bare HfO2 films that had both, one-shot HSE06 differs from self-consistent HSE06 by 0.3% in the energy for each area, +0.05 eV (+0.6%) in the ionisation energy and +0.13 eV (+2.5%) in the gap.", "Another code, our DFT code, with its own PAW files, puts the polar, antipolar and tetragonal crystals' r²SCAN+rVV10 energies over the monoclinic's within 2.1 meV per cation of VASP's, and within 3.5%."], "thickness_at_the_crystal's_density_nm": 1.97, "r²SCAN+rVV10_phase": "Of the 78 bonds that its middle has as cut, it has broken 0, and it has made 0 new. As vectors they lie 0.03 Å from the crystal's. The coordination there is 6.8. So it keeps its phase.", "energies": {"about": "The film's energy over that of its crystal, for the area of its two faces, so it's their mean.", "surface_energy_J_per_m2": {"r²SCAN+rVV10": 1.85, "r²SCAN": 1.615, "PBEsol": 1.495, "LDA": 1.713, "one-shot HSE06": 1.472, "spread_as_percent_of_the_main_value": 20}, "the_compound's_usual_phase": "monoclinic (P2₁/c)", "the_film's_energy_over_that_phase's_crystal_meV_per_cation": {"r²SCAN+rVV10": 400.6, "r²SCAN": 349.7, "PBEsol": 323.7, "LDA": 370.9, "one-shot HSE06": 318.6}}, "r²SCAN+rVV10_stress": {"about": "The film's stress beyond its crystal's, as the mean of its two faces. It's positive where a face would shrink, and x is along the cell's first axis.", "surface_stress_N_per_m": {"xx": -2.19, "yy": 5.5, "xy": -0.01}}, "levels_eV": {"the_top's_vacuum_over_the_bottom's": {"r²SCAN+rVV10": -0.01, "r²SCAN": -0.01, "PBEsol": -0.01, "LDA": -0.01}, "about_the_edges": "Against the vacuum beside each face. The film's own edges are its last filled and first empty levels, wherever in the film they lie. The crystal's edges are those of the bulk, placed by the mean potential at the middle layers' cations, so they leave out surface states and confinement.", "the_film's_own_edges": {"r²SCAN+rVV10": {"top": {"ionisation_energy": 6.89, "electron_affinity": 2.37}, "bottom": {"ionisation_energy": 6.89, "electron_affinity": 2.38}, "gap": 4.51}, "one-shot HSE06": {"top": {"ionisation_energy": 7.64, "electron_affinity": 1.91}, "bottom": {"ionisation_energy": 7.65, "electron_affinity": 1.91}, "gap": 5.74}}, "the_crystal's_edges": {"r²SCAN+rVV10": {"top": {"ionisation_energy": 6.99, "electron_affinity": 2.44}, "bottom": {"ionisation_energy": 7.0, "electron_affinity": 2.44}, "gap": 4.55}, "one-shot HSE06": {"top": {"ionisation_energy": 7.73, "electron_affinity": 1.98}, "bottom": {"ionisation_energy": 7.74, "electron_affinity": 1.98}, "gap": 5.76}}}, "r²SCAN+rVV10_structure": {"about": "Coordinations are Hoppe's effective ones, with their weighted bond lengths. An anion's charge is Bader's, with its hydrogens'. A face's anions are those down to 1.2 Å under its outer layer of cations.", "space_group_within_0.05_A": "P2_1", "its_cut_leaves_two_like_faces": true, "the_crystal": {"coordination": 6.8, "bond_A": 2.125, "bader_charge_e": 2.65, "anions": ["4 O on 3 cations at 2.08 Å, -1.30 e", "4 O on 4 cations at 2.19 Å, -1.35 e"]}, "layers_of_cations_from_the_top": {"coordination": [5.0, 6.8, 6.7, 6.8, 6.8, 6.8, 6.8, 6.7, 6.8, 5.0], "bond_A": [2.064, 2.122, 2.13, 2.126, 2.126, 2.126, 2.126, 2.13, 2.122, 2.063], "bader_charge_e": [2.58, 2.65, 2.65, 2.65, 2.65, 2.65, 2.65, 2.65, 2.65, 2.58]}, "spacings_between_them_A": [1.789, 1.952, 1.985, 1.957, 1.964, 1.957, 1.986, 1.951, 1.788], "their_changes_from_the_crystal's_percent": [-9.1, -0.8, 0.9, -0.6, -0.2, -0.6, 0.9, -0.9, -9.1], "each_face's_anions_and_any_foreign_ones_inside": {"top": ["1 O on 2 cations at 2.01 Å, -1.27 e", "4 O on 3 cations at 2.11 Å, -1.30 e"], "bottom": ["1 O on 2 cations at 2.01 Å, -1.27 e", "4 O on 3 cations at 2.11 Å, -1.30 e"]}, "cell_A": [[5.183, 0.0, 0.0], [0.0, 6.693, 0.0], [0.0, 0.0, 33.6]], "fractional_positions": {"O": "0.9721 0.3149 0.7920; 0.7619 0.8694 0.7660; 0.2312 0.8154 0.7588; 0.6263 0.5386 0.7349; 0.1172 0.4052 0.7224; 0.7306 0.1310 0.7097; 0.2561 0.0679 0.7011; 0.8539 0.8041 0.6772; 0.3624 0.6518 0.6733; 0.7566 0.3872 0.6498; 0.2362 0.3178 0.6403; 0.1453 0.9046 0.6172; 0.6476 0.0623 0.6168; 0.7403 0.6478 0.5920; 0.2580 0.5795 0.5834; 0.3459 0.1612 0.5590; 0.8451 0.3215 0.5575; 0.7572 0.9065 0.5336; 0.2392 0.8364 0.5249; 0.1534 0.4208 0.5009; 0.6535 0.5810 0.4991; 0.7391 0.1654 0.4750; 0.2572 0.0953 0.4663; 0.3450 0.6803 0.4424; 0.8460 0.8407 0.4410; 0.7579 0.4222 0.4165; 0.2403 0.3540 0.4079; 0.1473 0.9394 0.3831; 0.6451 0.0970 0.3827; 0.7360 0.6839 0.3597; 0.2565 0.6146 0.3501; 0.8626 0.3498 0.3267; 0.3538 0.1976 0.3228; 0.7558 0.9336 0.2988; 0.2305 0.8707 0.2903; 0.6170 0.5959 0.2776; 0.1257 0.4630 0.2651; 0.7308 0.1862 0.2412; 0.2615 0.1322 0.2340; 0.4716 0.6867 0.2080", "Hf": "0.9635 0.5782 0.7629; 0.0121 0.0911 0.7528; 0.5251 0.8373 0.7157; 0.4564 0.3575 0.6935; 0.9561 0.0927 0.6541; 0.0390 0.6151 0.6390; 0.5383 0.3548 0.5951; 0.4570 0.8707 0.5798; 0.9580 0.6128 0.5374; 0.0398 0.1300 0.5210; 0.5397 0.8718 0.4790; 0.4580 0.3890 0.4625; 0.9568 0.1311 0.4202; 0.0383 0.6470 0.4049; 0.5388 0.3865 0.3610; 0.4560 0.9089 0.3459; 0.9562 0.6442 0.3064; 0.0248 0.1644 0.2843; 0.5116 0.9106 0.2472; 0.4632 0.4234 0.2371"}}, "run_times": ["a crystal's r²SCAN+rVV10 relaxation in VASP, with steps from PET-MAD (12 atoms): 473 s on 16 vCPUs (AMD EPYC).", "a search of the faces with the learned potential PET-MAD, 3 runs (60 atoms): 130 to 198 s each on 16 vCPUs (AMD EPYC).", "a film's r²SCAN+rVV10 relaxation in VASP, with steps from PET-MAD (60 atoms): 939 s on 16 vCPUs (AMD EPYC).", "relaxations with the learned potential PET-MAD, 2 runs (60 atoms): 38 to 74 s each on 8 vCPUs (AMD EPYC).", "a film's single points in VASP, in r²SCAN+rVV10, r²SCAN, PBEsol and the LDA, with Bader's charges by critic2 (60 atoms): 750 s on 16 vCPUs (Intel Xeon).", "a film's one-shot HSE06 single point in VASP, after one in r²SCAN+rVV10 (60 atoms): 757 s on 16 vCPUs (AMD EPYC).", "a crystal's single points in VASP, in r²SCAN+rVV10, r²SCAN, PBEsol and the LDA, with Bader's charges by critic2 (12 atoms): 165 s on 8 vCPUs (Intel Xeon).", "a crystal's one-shot HSE06 single point in VASP, after one in r²SCAN+rVV10, 2 runs (12 atoms): 103 to 135 s each on 8 vCPUs (AMD EPYC, Intel Xeon).", "a crystal's single points in VASP, in r²SCAN+rVV10, r²SCAN, PBEsol and the LDA, with Bader's charges by critic2 (12 atoms): 176 s on 16 vCPUs (AMD EPYC)."]}